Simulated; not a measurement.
{"formula": "TlCaCrF6", "space_group": "Imma", "property": "relaxed structure and formation energy", "method": {"name": "r²SCAN+U (U = 1 eV on Cr)", "program": "our DFT code", "known_error": "On oxides and halides with a U in our tests, it missed measured formation enthalpies by 0.03 eV per atom and volumes by 1% on average. Its competing phases and elements may have used any of our builds. Put on one zero, their energies agreed within 0.13 meV per atom in nine of ten, but about one magnetic run in fifty ended in another state."}, "notes": ["A learned potential took the relaxation's first steps, and DFT finished it. No distortion of lower symmetry was looked for, except any that an order of spins or orbitals brings, so the crystal may be unstable against one.", "The values with spin–orbit coupling rest on a further run, with no atom moved and the spins started along c. All the others leave it out. In our tests on six compounds, our DFT code and VASP differed by 0.01 eV per atom on average in the coupling's effect on the formation energy.", "The hull is built from a list of measured and predicted phases of these elements, in the same method. Most of those were relaxed by a learned potential and then loosely by DFT, which in a few left the potential's cell as it was.", "The energies of the metals with a U, and of O₂, F₂ and Cl₂, each have a shift that is fitted to measured formation enthalpies.", "In our tests on fluorides of Cr and Co, the method favoured the metal's higher valence by about 0.2 eV per metal atom, which bears on the energy above the hull.", "A label such as F1 counts that element's sites, in the structure's order.", "The formation energy is relative to hcp Tl, fcc Ca, Cr's fitted energy and F₂'s fitted energy.", "Our list of phases has no other structure of this formula, so none was compared.", "In our tests on five chlorides and bromides, the gap in r²SCAN with a U was up to 1.5 eV too narrow. We have tested no fluoride, whose gap may be several eV too narrow.", "r²SCAN+U can choose the wrong magnetic order, or give one to a crystal that really has none."], "caution": "Some of these results are doubtful; see the notes after them.", "values": {"formation_energy_eV_per_atom": -3.197, "energy_above_hull_meV_per_atom": 40, "band_gap_eV": 2.97, "gap_is_direct": false, "least_direct_gap_eV": 3.08, "density_g_per_cm3": 4.89, "volume_Å3_per_atom": 15.49, "magnetic_order": "ferromagnetic", "kind_of_order_is_decided_in_this_method": false, "net_moment_μB_per_formula_unit": 3.0, "formation_energy_with_spin_orbit_eV_per_atom": -3.174, "band_gap_with_spin_orbit_eV": 2.97, "dimensions_of_bonding": 3, "is_polar": false, "nearest_neighbours_Å": {"Cr–F": 1.89, "Ca–F": 2.2, "Tl–F": 2.89}, "neighbours": {"Tl": "9 F (1 at 2.89, 4 at 2.97 and 4 at 3.06 Å) [2 more F at 3.65 Å]", "Ca": "8 F (2 at 2.20, 4 at 2.40 and 2 at 2.70 Å)", "Cr": "6 F (4 at 1.89 and 2 at 1.92 Å) [CrF₆ octahedron, angles 83 to 97°]", "F1": "2 Cr at 1.92 Å (144° apart) and 2 Ca at 2.70 Å", "F2": "2 Ca at 2.20 Å (120° apart) and 1 Tl at 2.89 Å", "F3": "1 Cr at 1.89 Å, 1 Ca at 2.40 Å and 2 Tl at 2.97 and 3.06 Å"}, "shortest_distances_of_other_pairs_Å": {"Ca–Cr": 3.64, "Cr–Cr": 3.65, "Ca–Ca": 3.81, "Tl–Cr": 3.98}, "lowest_mixture_of_other_formulas": [{"formula": "TlCrF4", "space_group": "C2/c", "share_of_atoms": 0.667, "formation_energy_eV_per_atom": -2.726, "structure_is_by_analogy": true}, {"formula": "CaF2", "space_group": "Fm-3m", "share_of_atoms": 0.333, "formation_energy_eV_per_atom": -4.259, "structure_is_from": "the Materials Project"}], "energy_above_that_mixture_meV_per_atom": 40}, "structure": {"cell": {"a": 7.3, "b": 7.616, "c": 10.028}, "sites": [["Tl", "4e", 0, 0.25, 0.6022], ["Ca", "4a", 0, 0, 0], ["Cr", "4c", 0.25, 0.25, 0.25], ["F", "4e", 0, 0.25, 0.1912], ["F", "4e", 0, 0.25, 0.8902], ["F", "16j", 0.2243, 0.074, 0.3821]], "relaxed_in": "r²SCAN+U (U = 1 eV on Cr)", "before_relaxation": {"source": "a calculated one from the Alexandria database", "space_group": "Imma", "cell": {"a": 7.497, "b": 7.708, "c": 10.278}, "sites": [["Tl", "4e", 0, 0.25, 0.6066], ["Ca", "4a", 0, 0, 0], ["Cr", "4c", 0.25, 0.25, 0.25], ["F", "4e", 0, 0.25, 0.1972], ["F", "4e", 0, 0.25, 0.8923], ["F", "16j", 0.2297, 0.0725, 0.3819]]}}, "notes_on_the_results": {"notes": ["Another state ties with parallel spins, which are shown by convention.", "The lowest orders that were compared lie within 1 meV per magnetic atom of each other, so in this method the crystal would order only below about 10 K, if at all, unless other pairs of spins couple more strongly.", "Through its 9 F, Tl shares faces with 2 Tl, edges with 4 Ca and 2 Cr, and corners with 2 Ca and 4 Cr. Through its 8 F, Ca shares edges with 4 Tl, 2 Ca and 4 Cr, and corners with 2 Tl. Through its 6 F, Cr shares edges with 2 Tl and 4 Ca, and corners with 4 Tl and 2 Cr (Cr–F–Cr 144°).", "The magnetic order is undecided, since the lowest states are too close to rank with confidence.", "The gap depends on the order: in r²SCAN+U and on the same k-points, another state, with opposed spins and no net moment, has a gap that is 0.17 eV wider.", "Occupations of the d shells' natural orbitals, out of 1 for each spin, with U = 1 eV on Cr: Cr, majority 0.98 × 2, 0.97, 0.26, 0.22 and minority 0.22, 0.18, 0.10, 0.08 × 2.", "The band gap is indirect, from the zone-boundary point k = (0, 0, 1) to Γ. Both edges of the gap belong to the majority spin. The least direct gap within one spin lies at the zone-boundary point k = (0, 0, 1). Here k is in the reciprocal axes of the conventional cell."]}, "run_times": {"relaxation_and_ground_state": ["The learned potential PET-OMat, first guess at the structure, which DFT may not use (18 atoms): 7 s on 4 vCPUs (AMD EPYC).", "Our DFT code, r²SCAN+U single point, 7 runs: from 19 s (18 atoms, 3×3×3 k-mesh, light settings) to 56 s (36 atoms, 16 k-points, spin-polarised, light settings) on 4 vCPUs (Intel Xeon), summing to 3.7 min.", "Our DFT code, r²SCAN+U single point, 4 runs (spin-polarised, light settings): from 6 s to 22 s (both of those: 36 atoms, 16 k-points) on 16 vCPUs (Intel Xeon), summing to 54 s.", "Our DFT code, r²SCAN+U relaxation, 4 runs (spin-polarised): from 11 s (18 atoms, 144 k-points, 2 steps) to 33 s (36 atoms, 72 k-points, 2 steps) on 16 vCPUs (Intel Xeon), summing to 82 s.", "Our DFT code, r²SCAN+U single point with band energies, 2 runs (18 atoms, 144 k-points, spin-polarised): 17 s (bands at 14 k-points) and 41 s (bands at 54 k-points) on 16 vCPUs (Intel Xeon).", "Our DFT code, r²SCAN+U single point with band energies (18 atoms, 3×3×3 k-mesh, bands at 15 k-points, spin-polarised): 34 s on 4 vCPUs (Intel Xeon).", "Our DFT code, r²SCAN+U+SOC single point with band energies (18 atoms, 3×3×3 k-mesh, bands at 15 k-points): 29 s on 16 vCPUs (Intel Xeon).", "Together these used 77 vCPU-minutes."]}}